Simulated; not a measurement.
{"formula": "HgGeSe", "space_group": "P3m1", "property": "second-order optical susceptibility", "method": {"name": "r²SCAN perturbation theory to third order, for the electrons at low frequency with the ions held, on the structure from r²SCAN+rVV10", "program": "The DFT code, with our own scripts for the figures over directions", "known_error": "The error of these figures isn't known, since our tests against measurement counted no such run."}, "notes": ["The response has local fields but no excitons, and keeps r²SCAN's own gap, which is about 0.5 eV on its k-mesh, though a mesh can miss the band edges.", "If spin–orbit coupling, which this response leaves out, makes the real gap narrower than r²SCAN's is without it, the electrons' response is probably larger, and if it closes or inverts the gap these values don't hold.", "The remaining notes are on the crystal's structure and ground state.", "With spin–orbit coupling a gap in r²SCAN+rVV10 is usually too narrow, so it needn't be nearer the real one than the gap without."], "caution": "Some of these results are doubtful; see the notes after them.", "values": {"powder_d_pm_per_V": null, "largest_d_with_pump_and_harmonic_polarised_alike_pm_per_V": null}, "structure": {"cell": {"a": 3.623, "c": 7.21}, "sites": [["Hg", "1a", 0, 0, 0], ["Ge", "1b", "1/3", "2/3", 0.3781], ["Se", "1c", "2/3", "1/3", 0.5767]], "relaxed_in": "r²SCAN+rVV10", "starting_structure": "a calculated one from the Alexandria database"}, "ground_state": {"method": "r²SCAN+rVV10", "program": "dft", "energy_above_hull_meV_per_atom": 97, "magnetic_order": "none"}, "notes_on_the_results": {"notes": ["This run failed a check, so its figures are only in these notes, as calculated, and aren't given as values. In r²SCAN+rVV10 the gap is only 0.17 eV, under our limit of 0.3 eV, below which a response of third order may be far off.", "d = χ⁽²⁾/2 in pm/V, with x along a and z along c: d₃₃ = −102, d₂₂ = −8.26, d₃₁ = −6.61, and symmetry gives the rest.", "Kurtz and Perry's root mean square over orientations, as for a powder, is 46.1 pm/V. With the pump and its harmonic polarised alike, d reaches 102 pm/V, along c.", "The electrons' refractive index at low frequency is 3.341 for light polarised across c and 3.217 along it. Miller's ratio, the powder's d over the cube of the mean susceptibility of 9.89, is 0.048 pm/V. The run bounds its own numerical error at 0.28 pm/V in an entry of d.", "The remaining notes are on the crystal's structure and ground state.", "Another structure of this formula, one from Alexandria in space group P2_1/m, lies 25 meV per atom below the crystal.", "In r²SCAN+rVV10, a gap as narrow as this crystal's is often half the real one, or less."]}, "run_times": {"this_property": ["r²SCAN DFPT Raman tensors and χ⁽²⁾ with their ground state (3 atoms, 196 k-points, 968-point k-mesh for the density and further k-points of its own for the field's response): 6.5 min on 16 vCPUs (Intel Xeon)."]}}